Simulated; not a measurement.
{"formula": "Ta14WRu", "space_group": "Cmmm", "property": "optical response and colour of a metal", "method": {"name": "r²SCAN", "program": "dft", "known_error": "In our tests on 21 metals, its reflectance near 633 nm missed the measured one by 4 percentage points in the median, but by 19 to 28 in copper, TiN and AuAl₂, and in an earlier test by 38 in VN."}, "notes": ["The spectrum is that of independent particles, without local fields or spin–orbit coupling. The free electrons' damping isn't calculated, but taken as 0.1 eV. The transitions between bands are smeared by 0.1 eV, and their lifetimes, which would smooth peaks and dips, are left out.", "A reflectance is a flat surface's at normal incidence, and the colour is that of its mirror reflection in daylight. They and ε are means over polarisations. The film is free-standing and has that mean ε, and the sunlight is AM1.5G. The sphere is far smaller than the wavelength, and a value for a range is a mean over photon energy.", "The lowest plasmon is taken as the first energy at which ε₁ rises through zero with an ε₂ under 2, or under 5 if that zero is sharp. The strongest peak of energy loss can lie far higher. Over 8 eV ε₁ often grazes zero, so the plasmon can be many eV wide, and another zero could have counted. Its energy hasn't been tested against measurement."], "values": {"unscreened_plasma_energy_of_free_electrons_eV": 5.76, "least_unscreened_plasma_energy_over_polarisations_eV": 4.28, "polarisation_of_plasmon_and_onset": "along a", "lowest_plasmon_eV": 22.48, "interband_onset_eV": null, "reflectance_percent": {"450 nm": 51, "550 nm": 51, "633 nm": 55, "650 nm": 56}, "permittivity_at_633_nm": {"ε1": -2.8, "ε2": 17}, "interband_ε2": {"0.5 eV": 101, "0.75 eV": 55, "1 eV": 26, "1.25 eV": 18, "1.5 eV": 18, "2 eV": 17, "3 eV": 16, "5 eV": 14}, "plasmonic_quality_−ε1/ε2_at_633_nm": 0.16, "colour_CIELAB": {"L*": 77, "a*": 1, "b*": 1, "C*": 1}, "sunlight_absorbed_by_an_opaque_piece_percent": 35, "daylight_through_a_10_nm_film_percent": 25, "width_of_hyperbolic_range_eV": 0.0, "absorption_of_a_small_sphere_in_water_um2_per_um3": {"400 to 700 nm": 14, "700 to 1350 nm": 5.0}, "mean_interband_ε2_from_800_to_2500_nm": 38}, "structure": {"cell": {"a": 6.528, "b": 9.284, "c": 9.263}, "sites": [["Ta", "2a", 0, 0, 0], ["Ta", "2b", 0.5, 0, 0], ["Ta", "4e", 0.25, 0.25, 0], ["Ta", "4f", 0.25, 0.25, 0.5], ["Ta", "8n", 0, 0.2511, 0.248], ["Ta", "8o", 0.2497, 0, 0.2602], ["W", "2c", 0.5, 0, 0.5], ["Ru", "2d", 0, 0, 0.5]], "relaxed_in": "r²SCAN", "starting_structure": "a calculated one from the Alexandria database"}, "ground_state": {"method": "r²SCAN", "program": "dft", "energy_above_hull_meV_per_atom": 16, "magnetic_order": "none"}, "notes_on_the_results": {"notes": ["The free electrons' plasma energy is 5.76 eV (7.1 along a, 5.6 along b and 4.3 along c). The plasmon is given for light polarised along a, where the crystal conducts best. That polarisation's ε₁ first rises through zero at 2.19 eV, but with an ε₂ of 18 that is too damped to count as a plasmon. The lowest zero that is sharp, or has little loss, is the plasmon at 22.48 eV.", "Up to 8 eV, the mean ε₂ of the transitions between bands has a local peak of 19 at 5.6 eV. For light polarised along a, the ε₂ of the transitions between bands is already over 1 at 0.3 eV, the lowest energy that is looked at, so no onset is given. A clear window, in which it stays under 1 just above the plasmon, is looked for only where the plasmon lies under 5 eV.", "At 633 nm, depending on the polarisation, it reflects 56% along a, 54% along b and 53% along c, a contrast of 4 points by the unrounded values.", "The absorption of a small sphere of it in water has no strong, clear peak between 0.5 and 5 eV, but rises to 33 μm² per μm³ by 5 eV. The sphere's plasmon needs ε₁ near −3.5 and a small ε₂.", "From 2.36 eV to 3.11 eV, ε₁ is negative for one polarisation and positive for another, and that is the widest of several such stretches. But to count as hyperbolic it has to be larger in size than ε₂ in both, and no such range is 0.05 eV wide. Within that stretch it comes nearest at 2.98 eV, where ε is −0.81 + 16i along a, 0.83 + 16i along b and 0.37 + 17i along c."]}, "run_times": {"this_property": ["r²SCAN single point with independent-particle optics (16 atoms, 240 k-points, 120-point k-mesh for the optics, 273 bands, k·p interpolation between the k-points): 2.2 min on 16 vCPUs (Intel Xeon)."]}}